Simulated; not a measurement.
{"formula": "CaNi2F6", "space_group": "P-31m", "property": "dielectric response", "method": {"name": "r²SCAN+U (U = 2.4 eV on Ni) finite displacements for the vibrations and the Born charges, by forces and Berry phases, and HSE06 perturbation theory for the electronic permittivity, at 0 K, in its magnetic order", "program": "dft", "known_error": "In our tests of this method on magnetic insulators in which HSE06 gave a value, most of them with a U, the electronic permittivity was typically 5% from the measured one (12 crystals, whose mean errors reached 10%), and the static one typically 7% (15, many measured at room temperature, whose mean errors reached 21%)."}, "notes": ["Perturbation theory here doesn't take r²SCAN with spin, so the electronic permittivity is HSE06's, on the same structure.", "The indices and the reflectance, at normal incidence, hold well below the gap and above the vibrations, and the polarisability is by Clausius and Mossotti's relation. A single permittivity is a mean over directions, and the single index and the reflectance follow from the mean electronic permittivity. The principal indices are listed lowest first, and the birefringence is their spread.", "Tensors have x along a and y in the plane of a and b, and a Born tensor is that of the atom at its site's listed position, with a row for each direction of the field.", "The listed frequencies are harmonic, at Γ and transverse, with each degenerate set given once. Stability away from Γ wasn't calculated.", "The remaining notes are on the crystal's structure and ground state.", "In our tests on five chlorides and bromides, the gap in r²SCAN with a U was up to 1.5 eV too narrow. We have tested no fluoride, whose gap may be several eV too narrow.", "r²SCAN+U can choose the wrong magnetic order, or give one to a crystal that really has none."], "caution": "The crystal's structure or ground state is in some doubt; see the notes after the results.", "structure": {"cell": {"a": 5.188, "c": 4.902}, "sites": [["Ca", "1a", 0, 0, 0], ["Ni", "2d", "1/3", "2/3", 0.5], ["F", "6k", 0.3525, 0, 0.2765]], "relaxed_in": "r²SCAN+U (U = 2.4 eV on Ni)", "starting_structure": "a calculated one from the Alexandria database"}, "values": {"static_permittivity": 5.55, "electronic_permittivity": 2.21, "ionic_permittivity": 3.34, "refractive_index": 1.49, "principal_refractive_indices": [1.462, 1.498, 1.498], "birefringence": 0.036, "reflectance_below_the_gap": 0.038, "electronic_polarisability_Å3_per_formula_unit": 7.83, "static_permittivity_tensor": [[5.46, 0, 0], [0, 5.46, 0], [0, 0, 5.71]], "electronic_permittivity_tensor": [[2.24, 0, 0], [0, 2.24, 0], [0, 0, 2.14]], "born_charges_e": [{"site": "Ca", "mean": 2.47, "tensor": [[2.37, 0, 0], [0, 2.37, 0], [0, 0, 2.66]]}, {"site": "Ni", "mean": 2.02, "tensor": [[2.18, 0, 0], [0, 2.18, 0], [0, 0, 1.71]]}, {"site": "F", "mean": -1.09, "tensor": [[-1.02, 0, -0.37], [0, -1.22, 0], [-0.38, 0, -1.01]]}], "infrared_active_frequencies_cm-1": [137, 196, 224, 293, 352, 378, 399], "permittivity_that_each_adds": [0.64, 0.86, 0.09, 0.1, 0.07, 1.13, 0.45], "other_optical_frequencies_cm-1": [158, 163, 244, 261, 312, 365, 422, 425, 473], "highest_polar_longitudinal_frequency_cm-1": 525}, "ground_state": {"method": "r²SCAN+U", "program": "dft", "energy_above_hull_meV_per_atom": 15, "magnetic_order": "ferromagnetic", "kind_of_order_is_decided_in_this_method": false}, "notes_on_the_results": {"notes": ["Of the 3.34 that the ions add to the mean permittivity, 1.13 comes from the vibration at 378 cm⁻¹ (kinetic energy 71% F and 24% Ni), 0.86 from that at 196 cm⁻¹ (77% F and 22% Ca) and 0.64 from that at 137 cm⁻¹ (75% F and 24% Ca). The polar vibrations' mean frequency, weighted by what each adds and taken over inverse squares, is 218 cm⁻¹.", "The lowest optical vibration's kinetic energy is 75% F and 24% Ca, and the highest one's 100% F.", "The structure's symmetry forbids piezoelectricity.", "For comparison, the crystal was relaxed again and calculated wholly in PBEsol, with a U of 6.2 eV on Ni. Its volume there is the same. Its gap on the k-mesh is then 5.28 eV. That gives a mean electronic permittivity of 2.39 and a static one of 5.98, with the lowest vibration at 137 cm⁻¹. That relaxation, and any run in PBEsol with phonons or Berry phases, count in this record's times, but not in its values.", "The remaining notes are on the crystal's structure and ground state.", "The magnetic order is undecided, since the lowest states are too close to rank with confidence.", "The gap depends on the order: in r²SCAN+U and on the same k-points, another state, with opposed spins and no net moment, has a gap that is 0.09 eV wider."]}, "run_times": {"this_property": ["r²SCAN+U finite-difference Γ-point phonons with their ground state (9 atoms, 96 k-points, spin-polarised): 27 s on 16 vCPUs (AMD EPYC).", "r²SCAN+U single point with Berry-phase polarisation, 7 runs (9 atoms, 5×5×5 k-mesh, spin-polarised): 10 to 31 s each on 4 vCPUs (AMD EPYC), summing to 2.6 min.", "HSE06 single point (9 atoms, 3×3×3 k-mesh, spin-polarised): 9 s on 16 vCPUs (AMD EPYC).", "HSE06 DFPT permittivity and Born charges with their ground state (9 atoms, 3×3×3 k-mesh, further k-points of its own for the field's response, spin-polarised): 76 s on 16 vCPUs (AMD EPYC).", "PBEsol+U single point, 2 runs (9 atoms, spin-polarised): 7 s (96 k-points) and 15 s (392 k-points) on 4 vCPUs (AMD EPYC).", "PBEsol+U relaxation (9 atoms, 96 k-points, spin-polarised, 4 steps): 10 s on 4 vCPUs (AMD EPYC).", "PBEsol+U single point with band energies, 3 runs (9 atoms, 392 k-points, spin-polarised): from 15 s (bands at 12 k-points) to 21 s (bands at 84 k-points) on 4 vCPUs (AMD EPYC), summing to 54 s.", "PBEsol+U DFPT Γ-point phonons, permittivity and Born charges with their ground state (9 atoms, 96 k-points, further k-points of its own for the field's response, spin-polarised): 23 s on 16 vCPUs (AMD EPYC).", "Together these used 52 vCPU-minutes."]}}